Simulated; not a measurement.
{"formula": "Ni3Ti3Te2O16", "space_group": "Cm", "property": "electronic permittivity and Born charges", "method": {"name": "HSE06 perturbation theory, with the ions held, on the structure from r²SCAN+U (U = 2.4 eV on Ni and 1.4 eV on Ti), in its magnetic order", "program": "dft", "known_error": "In our tests of HSE06 on 15 magnetic insulators, beside four in which it gave no value or didn't finish, the electronic permittivity was typically 6% from the measured one, and no crystal's mean error was much over 10%, except in two compounds of Eu, whose values were 20 and 51% too high."}, "notes": ["The indices and the reflectance, at normal incidence, hold well below the gap and above the vibrations, and the polarisability is by Clausius and Mossotti's relation. A single permittivity is a mean over directions, and the single index and the reflectance follow from the mean electronic permittivity. The principal indices are listed lowest first, and the birefringence is their spread.", "Tensors have x along a and y in the plane of a and b, and a Born tensor is that of the atom at its site's listed position, with a row for each direction of the field. An element's sites are numbered in the structure's order.", "The structure's stability wasn't tested in HSE06.", "The values leave out spin–orbit coupling.", "The remaining notes are on the crystal's structure and ground state.", "In our tests on oxides of divalent Mn or Ni, the gap in r²SCAN with a U was mostly too narrow, by up to 1.8 eV.", "r²SCAN+U can choose the wrong magnetic order, or give one to a crystal that really has none."], "caution": "Some of these results are doubtful; see the notes after them.", "structure": {"cell": {"a": 10.315, "b": 5.848, "c": 9.12, "beta": 90.9}, "sites": [["Ni", "2a", 0, 0, 0], ["Ni", "4b", 0.0824, 0.2536, 0.5023], ["Ti", "2a", 0.3303, 0, 0.5121], ["Ti", "4b", 0.2579, 0.2512, 0.0043], ["Te", "2a", 0.5099, 0, 0.7782], ["Te", "2a", 0.8461, 0, 0.2832], ["O", "2a", 0.0089, 0, 0.3867], ["O", "2a", 0.1632, 0, 0.5951], ["O", "2a", 0.1769, 0, 0.093], ["O", "2a", 0.3546, 0, 0.9005], ["O", "2a", 0.5058, 0, 0.4069], ["O", "2a", 0.6468, 0, 0.6306], ["O", "2a", 0.6979, 0, 0.1421], ["O", "2a", 0.8231, 0, 0.895], ["O", "4b", 0.0891, 0.2639, 0.8904], ["O", "4b", 0.2687, 0.2619, 0.397], ["O", "4b", 0.4066, 0.2767, 0.1432], ["O", "4b", 0.4249, 0.2145, 0.6444]], "relaxed_in": "r²SCAN+U (U = 2.4 eV on Ni and 1.4 eV on Ti)", "starting_structure": "a calculated one from the Alexandria database"}, "values": {"electronic_permittivity": 5.02, "refractive_index": 2.24, "principal_refractive_indices": [2.05, 2.211, 2.441], "birefringence": 0.391, "reflectance_below_the_gap": 0.146, "electronic_polarisability_Å3_per_formula_unit": 37.6, "electronic_permittivity_tensor": [[4.77, 0, 0.26], [0, 5.96, 0], [0.26, 0, 4.32]], "born_charges_e": [{"site": "Ni1", "mean": 1.96, "tensor": [[2.62, 0, -0.37], [0, 1.87, 0], [-0.65, 0, 1.38]]}, {"site": "Ni2", "mean": 2.73, "tensor": [[2.46, -0.46, -0.35], [-0.78, 4.39, 0.39], [-0.44, 0.73, 1.34]]}, {"site": "Ti1", "mean": 5.37, "tensor": [[7.57, 0, -0.24], [0, 4.89, 0], [1.7, 0, 3.65]]}, {"site": "Ti2", "mean": 5.18, "tensor": [[4.54, 0.41, 0.52], [1.16, 7.12, -0.8], [1.09, 0.95, 3.87]]}, {"site": "Te1", "mean": 5.58, "tensor": [[5.36, 0, 0.48], [0, 3.94, 0], [-0.3, 0, 7.44]]}, {"site": "Te2", "mean": 5.55, "tensor": [[4.24, 0, 0.45], [0, 5.05, 0], [0.28, 0, 7.36]]}, {"site": "O1", "mean": -2.13, "tensor": [[-2.08, 0, -0.91], [0, -2.63, 0], [-0.88, 0, -1.69]]}, {"site": "O2", "mean": -2.71, "tensor": [[-3.79, 0, 0.49], [0, -3.64, 0], [0.1, 0, -0.7]]}, {"site": "O3", "mean": -2.76, "tensor": [[-2.27, 0, 0.21], [0, -4.83, 0], [0.08, 0, -1.18]]}, {"site": "O4", "mean": -2.54, "tensor": [[-2.55, 0, 1.19], [0, -2.73, 0], [1.29, 0, -2.34]]}, {"site": "O5", "mean": -1.55, "tensor": [[-2.17, 0, 0.38], [0, -2.12, 0], [0.1, 0, -0.38]]}, {"site": "O6", "mean": -1.48, "tensor": [[-1.02, 0, 0.56], [0, -1.37, 0], [0.27, 0, -2.05]]}, {"site": "O7", "mean": -2.0, "tensor": [[-1.09, 0, -0.2], [0, -2.41, 0], [-0.13, 0, -2.49]]}, {"site": "O8", "mean": -2.35, "tensor": [[-1.82, 0, 0.12], [0, -3.86, 0], [0.16, 0, -1.37]]}, {"site": "O9", "mean": -2.24, "tensor": [[-2.63, 0.22, -0.93], [0.3, -1.92, 0.82], [-0.95, 0.63, -2.16]]}, {"site": "O10", "mean": -2.39, "tensor": [[-2.08, -0.09, 0.41], [0.3, -2.87, 1.2], [0.24, 1.31, -2.21]]}, {"site": "O11", "mean": -1.92, "tensor": [[-1.78, -0.27, -0.33], [-0.36, -1.49, -0.29], [-0.55, -0.25, -2.48]]}, {"site": "O12", "mean": -1.83, "tensor": [[-2.01, -0.48, -0.41], [-0.49, -1.31, 0.08], [-0.39, -0.14, -2.16]]}]}, "ground_state": {"method": "r²SCAN+U", "program": "dft", "energy_above_hull_meV_per_atom": 123, "magnetic_order": "ferromagnetic", "kind_of_order_is_decided_in_this_method": false}, "notes_on_the_results": {"notes": ["Where the gap without exact exchange is narrow or closed, as it is here, HSE06's electronic permittivity can be far off.", "The remaining notes are on the crystal's structure and ground state.", "The magnetic order is undecided, since the lowest states are too close to rank with confidence."]}, "run_times": {"this_property": ["HSE06 single point (24 atoms, 30 k-points, spin-polarised): 7.7 min on 16 vCPUs (Intel Xeon).", "HSE06 DFPT permittivity and Born charges with their ground state (24 atoms, 30 k-points, further k-points of its own for the field's response, spin-polarised): 13 min on 32 vCPUs (Intel Xeon).", "Together these used 8.8 vCPU-hours."]}}